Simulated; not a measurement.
{"step": "CH2C(CH)CH2* + O* → CH2C(C)CH2* + OH*", "face": "Ru(10-15)", "about": "Part of a network of reactions for the thermal atomic layer deposition of Ru on itself. The slab was cut from the crystal at rev-vdW-DF2's lattice (a = 2.711, c = 4.276 Å), and is 7.2 Å thick, with its lowest 50% of atoms held. It has narrow (0001) terraces, between steps of both close-packed sorts. In rev-vdW-DF2's tests of this slab with Cl, CO and an adatom, a finer k-mesh than the energies' moved an energy of adsorption by up to 0.01 eV (0.6%), a wider cell (where the site was the same) by 0.01 eV (0.6%), and more held layers by 0.13 eV (7.0%), where the percentages are of those energies' mean size.", "method": "Plane-wave PAW DFT in our DFT code. rev-vdW-DF2 made the structures and vibrations, from starts that learned potentials proposed, and r²SCAN+rVV10, optB88-vdW and RPBE are single points on those structures. optB88-vdW is close kin to rev-vdW-DF2, so their agreement shows little, and RPBE has no dispersion, so it binds large fragments too weakly. A star marks what is adsorbed. Each fragment is alone in its cell on a clean face, where a film that grows is crowded and rough. Energies are electronic, with no zero-point energy unless they say so. The slab is Ru80, with its lowest 40 atoms held, in a cell of 1.35 nm² by 22.5 Å, with a dipole correction. Its k-mesh is 2×2 shifted for structures and 3×3 for energies, which are extrapolated from a Gaussian smearing of 0.2 eV. Each energy had a search for lower electronic states. rev-vdW-DF2's also tested for a magnet, and the other methods have spin only where it found one. Wavenumbers are with the slab held still, so by the reduced mass the stretch of a bond to one of its atoms is too low, by up to about half where that atom is much the lighter. Reactants and products are each at their lowest found, and apart, from runs that aren't among those timed here. Atoms count as bonded within 1.22 times the sum of their covalent radii plus 0.1 Å, and hollows of different stacking aren't told apart.", "search": "The learned potential PET-MAD began 18 scans and 40 guesses with the bonds half made, and refined the lowest, which it also tried at 24 other places. Another learned potential climbed from 32 copies of the lowest tops. DFT tried 2 of the lowest paths, and a lower one may exist. Moves between sites and conformers are taken to be faster than the step. One calculator jumped between all these structures, which is the likely cause of any warning on its trajectory's energy.", "known_errors": ["Against 15 barriers of small molecules on Ru, Rh, Ir and NiAl, derived from measurements (three are those of functionals that match molecular beams, one of them RPBE), the mean absolute error was 0.41 eV (46% of the mean size) in rev-vdW-DF2, 0.50 (55%) in r²SCAN+rVV10, 0.35 (39%) in optB88-vdW and 0.16 (18%) in RPBE. On average rev-vdW-DF2 put the 7 from the gas 0.56 eV (77%) too low, the 5 splittings on the surface 0.29 eV (31%) too low and the 3 recombinations 0.28 eV (22%) too high. In rev-vdW-DF2, 29 differences between them of over 0.2 eV (0.87 on average) were 58% off, and 86% had the right sign. So rev-vdW-DF2 missed our pass mark (0.2 eV and 25%, with differences under 50% off and 85% right in sign). RPBE met it. Trends between faces are barely tested. No measured case had a halogen, a precursor or a large ligand, or was on Mo or a silicide.", "A random 162 steps were searched again on PET-MAD alone, about three times as hard and from another seed. In rev-vdW-DF2 its top was over 0.1 eV lower (about 14% of a typical barrier) in 24, and that much higher in 11. Only 10 of the lower ones were converged saddles that lead to the products, and those were at most 0.5 eV lower.", "As a test of the program alone, VASP made r²SCAN+rVV10 single points on the same structures for 1099 steps of smaller fragments without spin. Its barriers differed from our DFT code's by a mean 0.004 eV (0.6% of their mean size), and by at most 0.03."], "outcome": "The top is a saddle that was converged on DFT's forces, with a negative curvature along its mode. DFT relaxations from its two sides gave the structures before and after it. Those could stop at 0.05 eV/Å, so either may be a shelf and no true minimum.", "top_above_the_reactants_eV": {"rev-vdW-DF2": 1.56, "r²SCAN+rVV10": 1.67, "optB88-vdW": 1.58, "RPBE": 1.68, "range": "0.12 eV, 7% of their mean size (0.11 eV without RPBE)"}, "reaction_energy_eV": {"rev-vdW-DF2": -0.37, "r²SCAN+rVV10": -0.38, "optB88-vdW": -0.42, "RPBE": -0.44, "range": "0.07 eV, 17% of their mean size (0.05 eV without RPBE)", "signs": "agree"}, "rates": {"about": "By transition-state theory, at kT/h over the highest in free energy of the top and the two sides, with no tunnelling, diffusion or count of equivalent paths. Where two fragments meet, a constant is per site, and is to be multiplied by both coverages. The adsorbate's atoms vibrate harmonically on a rigid slab, with imaginary modes and those under 50 cm⁻¹ raised to that, which understates the entropy of what is loosely bound.", "°C": [200, 300, 400], "forward": {"rev-vdW-DF2_zero_point_change_to_the_top_eV": -0.09, "rev-vdW-DF2_prefactor_over_the_top_at_300_°C_per_s": "9.0e+12", "log10_rate_constant_per_s": {"rev-vdW-DF2": [-2.8, 0.0, 2.0], "r²SCAN+rVV10": [-4.0, -1.0, 1.2], "optB88-vdW": [-3.0, -0.1, 1.9], "RPBE": [-4.0, -1.0, 1.1], "range": [1.2, 1.0, 0.9], "range_without_RPBE": [1.2, 1.0, 0.8]}}, "backward": {"rev-vdW-DF2_zero_point_change_to_the_top_eV": -0.16, "rev-vdW-DF2_prefactor_over_the_top_at_300_°C_per_s": "3.7e+12", "log10_rate_constant_per_s": {"rev-vdW-DF2": [-6.3, -3.0, -0.7], "r²SCAN+rVV10": [-7.6, -4.1, -1.6], "optB88-vdW": [-7.1, -3.6, -1.2], "RPBE": [-8.3, -4.6, -2.1], "range": [2.0, 1.6, 1.4], "range_without_RPBE": [1.3, 1.1, 0.9]}}}, "in_rev-vdW-DF2": {"apart": {"CH2C(CH)CH2*": "C to 3 Ru; H to 1 Ru; C to 2 Ru; C to 1 Ru (×2)", "O*": "O to 2 Ru", "CH2C(C)CH2*": "C to 3 Ru; C to 2 Ru; C to 1 Ru (×2)", "OH*": "O to 2 Ru"}, "along_the_path": {"before": {"eV_against_the_top_on_the_structures_mesh": -0.65, "parting_C1–H2_Å": 1.28, "forming_H2–O10_Å": 2.55, "bonded": "C to 3 Ru; H to 1 Ru; C to 2 Ru; C to 1 Ru (×2); O to 3 Ru"}, "top": {"eV_against_the_top_on_the_structures_mesh": 0.0, "parting_C1–H2_Å": 1.43, "forming_H2–O10_Å": 1.37, "bonded": "C to 3 Ru; H to 1 Ru; C to 2 Ru; C to 1 Ru (×2); O to 3 Ru"}, "after": {"eV_against_the_top_on_the_structures_mesh": -1.54, "parting_C1–H2_Å": 4.32, "forming_H2–O10_Å": 0.97, "bonded": "C to 3 Ru; C to 2 Ru; C to 1 Ru (×2); O to 3 Ru"}}, "at_the_top": {"bonds_to_the_slab_Å": {"C1–Ru(s)": [2.08, 2.1, 2.12], "H2–Ru(s)": [1.85], "C3–Ru(s)": [2.46, 2.46], "C4–Ru(s)": [2.12], "C7–Ru(s)": [2.12], "O10–Ru(s)": [2.05, 2.14, 2.2]}, "own_bonds_Å": {"C1–C3": 1.48, "C3–C4": 1.46, "C3–C7": 1.45}, "bader_charge_e": -1.41, "bader_charges_e": {"C1": -0.58, "C3": -0.07, "C4": -0.18, "C7": -0.17, "O10": -0.9}, "work_function_eV": {"clean": 4.87, "with_it": 4.69}, "d_band_centre_of_the_bonded_atoms_when_clean_eV": -1.45, "largest_move_of_a_slab_atom_Å": 0.11, "wavenumbers_cm-1": "1421i 135 203 236 261 288 356 409 424 460 484 513 577 636 667 673 856 862 912 969 990 1226 1245 1387 1396 1461 2979 2981 3059 3060", "structure_Å": "C1 0.00 0.00 0.06; H2 -1.13 0.53 0.76; C3 0.99 0.05 1.16; C4 1.33 1.36 1.70; H5 0.52 2.09 1.74; H6 1.98 1.36 2.59; C7 1.56 -1.19 1.67; H8 0.89 -2.06 1.66; H9 2.17 -1.09 2.58; O10 -2.32 1.21 0.89; Ru(s) 0.41 -1.39 -1.46; Ru(s) 0.14 1.38 -1.49; Ru(s) -1.96 -0.31 -0.66; Ru(s) 2.73 -1.15 -0.09; Ru(s) 2.43 1.61 -0.09; Ru(s) -2.25 2.49 -0.71; Ru(s) -4.23 0.87 -0.02"}}, "run_times": ["a search for a fragment's poses with the learned potential PET-MAD (89 atoms): 407 s on 16 vCPUs (Intel Xeon).", "a search for a step's saddles with the learned potential PET-MAD (90 atoms): 1,606 s on 16 vCPUs (AMD EPYC).", "rev-vdW-DF2 search for a saddle and its ends in our DFT code, with the learned potential PET-MAD choosing the steps (90 atoms): 1,357 s on 16 vCPUs (Intel Xeon).", "rev-vdW-DF2 relaxation of a slab in our DFT code (80 atoms): 45 s on 16 vCPUs (AMD EPYC).", "rev-vdW-DF2 single point on a slab in our DFT code, with a search for lower electronic states, 3 runs (80 to 90 atoms): 29 to 540 s each on 16 vCPUs (AMD EPYC).", "r²SCAN+rVV10 single point on a slab in our DFT code, with a search for lower electronic states, 2 runs (80 to 90 atoms): 156 to 191 s each on 16 vCPUs (AMD EPYC).", "optB88-vdW single point on a slab in our DFT code, with a search for lower electronic states, 2 runs (80 to 90 atoms): 54 to 97 s each on 16 vCPUs (AMD EPYC, Intel Xeon).", "RPBE single point on a slab in our DFT code, with a search for lower electronic states, 2 runs (80 to 90 atoms): 37 to 110 s each on 16 vCPUs (AMD EPYC, Intel Xeon).", "searches for saddles and their ends with a learned potential, and not DFT (90 atoms): 13 s on one shared H100.", "rev-vdW-DF2 force constants of an adsorbate by finite differences in our DFT code, 2 runs (90 atoms): 567 to 1,417 s each on 16 vCPUs (AMD EPYC, Intel Xeon)."]}